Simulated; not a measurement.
{"formula": "Ca2C3", "space_group": "Fdd2", "property": "electric field gradients and quadrupole couplings", "method": {"name": "r²SCAN", "program": "dft", "known_error": "In our tests on 74 crystals, 83 quadrupole couplings of various elements lay typically 10% from the measured ones, and within 25% four times in five, though small ones can be far off."}, "notes": ["The gradients are for atoms at rest. Vzz is the tensor's principal value of largest size. A coupling is the size of eQVzz/h, for the isotope's tabulated quadrupole moment Q (Stone, IAEA, INDC(NDS)-0833, 2021). A site's number counts its element's sites in the structure's order.", "The remaining notes are on the crystal's structure and ground state.", "The gap in r²SCAN is typically 20 to 30% too narrow, by our tests."], "caution": "Some of these results are doubtful; see the notes after them.", "values": {"sites": {"Ca": {"Vzz_1e21_V_per_m2": -3.11, "asymmetry": 0.85, "Vzz_axis": "at 20° to its shortest bond (to C)", "isotope": "43Ca", "quadrupole_coupling_size_MHz": 3.06, "highest_NQR_line_MHz": 0.606}, "C1": {"Vzz_1e21_V_per_m2": -4.41, "asymmetry": 0.18}, "C2": {"Vzz_1e21_V_per_m2": -1.54, "asymmetry": 0.7}}}, "structure": {"cell": {"a": 11.87, "b": 14.016, "c": 3.869}, "sites": [["Ca", "16b", 0.0424, 0.1581, 0], ["C", "8a", 0, 0, 0.2702], ["C", "16b", 0.1113, 0.4923, 0.7459]], "relaxed_in": "r²SCAN", "starting_structure": "a calculated one from the Alexandria database"}, "ground_state": {"method": "r²SCAN", "program": "dft", "energy_above_hull_meV_per_atom": 143, "magnetic_order": "none"}, "notes_on_the_results": {"notes": ["Where the asymmetry is near 1, Vzz's sign and axis say little.", "The remaining notes are on the crystal's structure and ground state.", "Started from a learned potential's guess instead, DFT relaxes the crystal into another form, with space group Fdd2 and 15.94 Å³ per atom, which is 85 meV per atom lower.", "The crystal lies 143 meV per atom above another structure of this formula, one from our own calculations in space group C2/m."]}, "run_times": {"this_property": ["r²SCAN single point with electric field gradients (10 atoms, 375 k-points): 23 s on 4 vCPUs (Intel Xeon)."]}}